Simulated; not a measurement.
{"formula": "Y2(SeO4)3", "space_group": "R-3c", "property": "band gap under pressure", "method": {"name": "r²SCAN, from cells of slightly less and more volume with the shape and atoms relaxed, at 0 K", "program": "dft", "known_error": "In our tests of r²SCAN on nine mostly stiff crystals without moments, the gap's dE/d ln V was on average 1.0 eV from the measured one and its dE/dP 7 meV per GPa, though a soft crystal's error per GPa can be many times that."}, "notes": ["The remaining notes are on the crystal's structure and ground state.", "The gap in r²SCAN is typically 20 to 30% too narrow, by our tests."], "caution": "Some of these results are doubtful; see the notes after them.", "values": {"gap_slope_with_pressure_meV_per_GPa": null, "gap_slope_with_log_volume_eV": null, "least_direct_gap_slope_with_log_volume_eV": null, "hydrostatic_bulk_modulus_GPa": null}, "structure": {"cell": {"a": 9.534, "c": 25.081}, "sites": [["Y", "12c", 0, 0, 0.1453], ["Se", "18e", 0.2834, 0, 0.25], ["O", "36f", 0.0415, 0.2068, 0.1981], ["O", "36f", 0.0302, 0.2062, 0.9046]], "relaxed_in": "r²SCAN", "starting_structure": "a guess, made by putting other elements into another crystal's structure, and relaxing or resizing it with learned potentials"}, "ground_state": {"method": "r²SCAN", "program": "dft", "energy_above_hull_meV_per_atom": 0, "band_gap_eV": 5.12, "magnetic_order": "none"}, "notes_on_the_results": {"notes": ["Under pressure the structure rearranges, with atoms moving by up to 0.14 Å, so the numbers that follow may be far off, and don't count as results. With 2% less and more volume (steps of 0.02 in ln V), and the shape and atoms relaxed, the pressure changes by +0.39 and −1.27 GPa, which is a bulk modulus of 41.5 GPa. Each 1% of volume changes a by −0.17% and c by 1.34%. The r²SCAN gap changes by −18 meV when squeezed and by −30 meV when stretched. Those make no single slope. The squeezed side alone gives a dE/d ln V of 0.92 eV and the stretched side −1.49, and neither counts as a result. The least direct gap changes by −18 meV when squeezed and by −30 meV when stretched. Those make no single slope. The squeezed side alone gives a dE/d ln V of 0.92 eV and the stretched side −1.49, and neither counts as a result.", "Its elastic constants didn't settle whether the structure is mechanically stable, and these results are for it with its symmetry kept."]}, "run_times": {"this_property": ["r²SCAN relaxation in a fixed cell, 7 runs (34 atoms, 4×4×4 k-mesh): from 13 s (1 step) to 36 s (6 steps) on 16 vCPUs (AMD EPYC), summing to 3.2 min.", "r²SCAN single point with band energies, 3 runs (34 atoms, 16 k-points, bands at 22 k-points): 10 to 13 s each on 16 vCPUs (AMD EPYC), summing to 35 s.", "Together these used 61 vCPU-minutes."]}}